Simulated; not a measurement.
{"step": "Ti(C2H5)Cl3* + H* → TiCl3* + C2H6*", "face": "Al₃Ti(110)", "about": "Part of a network of reactions for the thermal atomic layer deposition of Al3Ti on itself. The slab was cut from the crystal at rev-vdW-DF2's lattice (a = 3.833, c = 8.610 Å), and is 8.1 Å thick, with its lowest 57% of atoms held and Al outermost. In rev-vdW-DF2 it had the lowest surface energy of 23 endings of 9 low-index faces that aren't polar, each in its smallest cell, at chemical potentials midway between those of the film's equilibria with its two neighbouring solids. In rev-vdW-DF2's tests of this slab with Cl, CO and an adatom, a finer k-mesh than the energies' moved an energy of adsorption by up to 0.03 eV (1.9%), a wider cell (where the site was the same) by 0.007 eV (0.5%), and more held layers by 0.07 eV (4.5%), where the percentages are of those energies' mean size.", "method": "Plane-wave PAW DFT in our DFT code. rev-vdW-DF2 made the structures and vibrations, from starts that learned potentials proposed, and r²SCAN+rVV10, optB88-vdW and RPBE are single points on those structures. optB88-vdW is close kin to rev-vdW-DF2, so their agreement shows little, and RPBE has no dispersion, so it binds large fragments too weakly. A star marks what is adsorbed. Each fragment is alone in its cell on a clean face, where a film that grows is crowded and rough. Energies are electronic, with no zero-point energy unless they say so. The slab is Al66Ti18, with its lowest 48 atoms held, in a cell of 1.40 nm² by 27.5 Å, with a dipole correction. Its k-mesh is 2×2 shifted for structures and 3×3 shifted for energies, which are extrapolated from a Gaussian smearing of 0.2 eV. Each energy had a search for lower electronic states. rev-vdW-DF2's also tested for a magnet, and the other methods have spin only where it found one. Wavenumbers are with the slab held still, so by the reduced mass the stretch of a bond to one of its atoms is too low, by up to about half where that atom is much the lighter. Reactants and products are each at their lowest found, and apart, from runs that aren't among those timed here. Atoms count as bonded within 1.22 times the sum of their covalent radii plus 0.1 Å, and hollows of different stacking aren't told apart.", "search": "The learned potential PET-MAD began 18 scans and 40 guesses with the bonds half made, and refined the lowest, which it also tried at 24 other places. Another learned potential climbed from 32 copies of the lowest tops. DFT tried 4 of the lowest paths, and a lower one may exist. Moves between sites and conformers are taken to be faster than the step. One calculator jumped between all these structures, which is the likely cause of any warning on its trajectory's energy.", "known_errors": ["Against 15 barriers of small molecules on Ru, Rh, Ir and NiAl, derived from measurements (three are those of functionals that match molecular beams, one of them RPBE), the mean absolute error was 0.41 eV (46% of the mean size) in rev-vdW-DF2, 0.50 (55%) in r²SCAN+rVV10, 0.35 (39%) in optB88-vdW and 0.16 (18%) in RPBE. On average rev-vdW-DF2 put the 7 from the gas 0.56 eV (77%) too low, the 5 splittings on the surface 0.29 eV (31%) too low and the 3 recombinations 0.28 eV (22%) too high. In rev-vdW-DF2, 29 differences between them of over 0.2 eV (0.87 on average) were 58% off, and 86% had the right sign. So rev-vdW-DF2 missed our pass mark (0.2 eV and 25%, with differences under 50% off and 85% right in sign). RPBE met it. Trends between faces are barely tested. No measured case had a halogen, a precursor or a large ligand, or was on Mo or a silicide.", "In all 26 whole reactions that were checked against tabulated enthalpies (of metal halides, carbonyls and RuO₄), all four methods put the way from the gaseous precursor to the film too far uphill, by a mean 1.6 to 1.9 eV a molecule (47% to 57% of the mean size). Their spread doesn't show this error, and how it's shared among the steps is unknown.", "A random 162 steps were searched again on PET-MAD alone, about three times as hard and from another seed. In rev-vdW-DF2 its top was over 0.1 eV lower (about 14% of a typical barrier) in 24, and that much higher in 11. Only 10 of the lower ones were converged saddles that lead to the products, and those were at most 0.5 eV lower.", "As a test of the program alone, VASP made r²SCAN+rVV10 single points on the same structures for 1099 steps of smaller fragments without spin. Its barriers differed from our DFT code's by a mean 0.004 eV (0.6% of their mean size), and by at most 0.03."], "outcome": "The top is a saddle that was converged on DFT's forces, with a negative curvature along its mode. DFT relaxations from its two sides gave the structures before and after it. Those could stop at 0.05 eV/Å, so either may be a shelf and no true minimum.", "top_above_the_reactants_eV": {"rev-vdW-DF2": 0.84, "r²SCAN+rVV10": 0.85, "optB88-vdW": 0.82, "RPBE": 0.59, "range": "0.26 eV, 34% of their mean size (0.03 eV without RPBE)"}, "reaction_energy_eV": {"rev-vdW-DF2": -0.17, "r²SCAN+rVV10": -0.26, "optB88-vdW": -0.2, "RPBE": -0.76, "range": "0.59 eV, 170% of their mean size (0.09 eV without RPBE)", "signs": "agree"}, "rates": {"about": "By transition-state theory, at kT/h over the highest in free energy of the top and the two sides, with no tunnelling, diffusion or count of equivalent paths. Where two fragments meet, a constant is per site, and is to be multiplied by both coverages. The adsorbate's atoms vibrate harmonically on a rigid slab, with imaginary modes and those under 50 cm⁻¹ raised to that, which understates the entropy of what is loosely bound.", "°C": [200, 300, 400], "forward": {"rev-vdW-DF2_zero_point_change_to_the_top_eV": -0.02, "rev-vdW-DF2_prefactor_over_the_top_at_300_°C_per_s": "2.8e+13", "log10_rate_constant_per_s": {"rev-vdW-DF2": [4.7, 6.3, 7.4], "r²SCAN+rVV10": [4.5, 6.1, 7.3], "optB88-vdW": [4.8, 6.4, 7.5], "RPBE": [7.3, 8.4, 9.2], "range": [2.8, 2.3, 1.9], "range_without_RPBE": [0.3, 0.3, 0.2]}}, "backward": {"rev-vdW-DF2_zero_point_change_to_the_top_eV": -0.13, "rev-vdW-DF2_prefactor_over_the_top_at_300_°C_per_s": "1.5e+10", "log10_rate_constant_per_s": {"rev-vdW-DF2": [0.8, 2.5, 3.6], "r²SCAN+rVV10": [-0.3, 1.5, 2.8], "optB88-vdW": [0.7, 2.3, 3.5], "RPBE": [-2.8, -0.5, 1.1], "range": [3.6, 3.0, 2.5], "range_without_RPBE": [1.1, 1.0, 0.8]}}}, "in_rev-vdW-DF2": {"apart": {"Ti(C2H5)Cl3*": "Ti to 4 Al and 1 Ti; C to 1 Al; Cl to 1 Al (×3)", "H*": "H to 2 Al and 1 Ti", "TiCl3*": "Ti to 4 Al and 1 Ti; Cl to 1 Al (×3)", "C2H6*": "no bond to the slab"}, "along_the_path": {"before": {"eV_against_the_top_on_the_structures_mesh": -0.16, "parting_Ti1–C2_Å": 2.16, "forming_C2–H12_Å": 2.09, "bonded": "Ti to 3 Al and 1 Ti; Cl to 1 Al (×3); H to 1 Al"}, "top": {"eV_against_the_top_on_the_structures_mesh": 0.0, "parting_Ti1–C2_Å": 2.32, "forming_C2–H12_Å": 1.58, "bonded": "Ti to 4 Al and 1 Ti; Cl to 1 Al (×3); H to 1 Al"}, "after": {"eV_against_the_top_on_the_structures_mesh": -0.98, "parting_Ti1–C2_Å": 4.38, "forming_C2–H12_Å": 1.1, "bonded": "Ti to 4 Al and 1 Ti; Cl to 1 Al (×3)"}}, "at_the_top": {"bonds_to_the_slab_Å": {"Ti1–Al(s)": [2.74, 2.99, 3.07, 3.24], "Ti1–Ti(s)": [2.97], "Cl9–Al(s)": [2.33], "Cl10–Al(s)": [2.33], "Cl11–Al(s)": [2.33], "H12–Al(s)": [1.88]}, "own_bonds_Å": {"Ti1–C2": 2.32, "C2–C5": 1.52, "Ti1–Cl9": 2.54, "Ti1–Cl10": 2.47, "Ti1–Cl11": 2.46, "Ti1–H12": 1.79}, "bader_charge_e": -1.64, "bader_charges_e": {"Ti1": 1.35, "C2": -0.23, "C5": 0.03, "Cl9": -0.78, "Cl10": -0.77, "Cl11": -0.76}, "work_function_eV": {"clean": 4.3, "with_it": 4.42}, "d_band_centre_of_the_bonded_atoms_when_clean_eV": 1.23, "largest_move_of_a_slab_atom_Å": 0.14, "wavenumbers_cm-1": "749i 39 62 68 93 121 134 145 155 161 166 196 202 219 239 264 293 331 349 645 764 881 970 1018 1128 1203 1353 1397 1427 1437 1564 2880 2896 2962 2997 3014", "structure_Å": "Ti1 0.00 0.00 1.67; C2 -1.20 -0.98 3.40; H3 -0.73 -1.92 3.72; H4 -0.77 -0.17 4.02; C5 -2.71 -1.04 3.51; H6 -3.11 -1.85 2.88; H7 -3.19 -0.10 3.20; H8 -3.02 -1.25 4.55; Cl9 1.78 1.68 2.37; Cl10 -1.51 1.86 2.29; Cl11 1.71 -1.62 2.39; H12 -1.08 -1.42 1.89; Ti(s) 0.27 0.22 -1.28; Al(s) -1.11 -1.94 0.08; Al(s) 1.66 2.31 0.13; Al(s) 1.66 -1.92 0.08; Al(s) -1.10 2.35 0.04"}}, "doubts": ["Some of these results are doubtful; see the notes after them."], "notes_on_the_results": {"doubts": ["TiCl3* has a moment in r²SCAN+rVV10 that differs from rev-vdW-DF2's by over 2 μB, so that energy may include the slab's own magnetism."]}, "run_times": ["a search for a fragment's poses with the learned potential PET-MAD (95 atoms): 741 s on 16 vCPUs (AMD EPYC).", "a search for a step's saddles with the learned potential PET-MAD (96 atoms): 612 s on 16 vCPUs (AMD EPYC).", "rev-vdW-DF2 search for a saddle and its ends in our DFT code, with the learned potential PET-MAD choosing the steps, 2 runs (96 atoms): 978 to 1,054 s each on 16 vCPUs (Intel Xeon).", "rev-vdW-DF2 relaxation of a slab in our DFT code (84 atoms): 22 s on 16 vCPUs (AMD EPYC).", "rev-vdW-DF2 single point on a slab in our DFT code, with a search for lower electronic states, 3 runs (84 to 96 atoms): 15 to 323 s each on 16 vCPUs (AMD EPYC, Intel Xeon).", "r²SCAN+rVV10 single point on a slab in our DFT code, with a search for lower electronic states, 2 runs (84 to 96 atoms): 85 to 319 s each on 16 vCPUs (AMD EPYC, Intel Xeon).", "optB88-vdW single point on a slab in our DFT code, with a search for lower electronic states, 2 runs (84 to 96 atoms): 29 to 45 s each on 16 vCPUs (AMD EPYC).", "RPBE single point on a slab in our DFT code, with a search for lower electronic states, 2 runs (84 to 96 atoms): 21 to 64 s each on 16 vCPUs (AMD EPYC, Intel Xeon).", "searches for saddles and their ends with a learned potential, and not DFT (96 atoms): 31 s on one shared H100.", "rev-vdW-DF2 force constants of an adsorbate by finite differences in our DFT code, 2 runs (96 atoms): 503 to 654 s each on 16 vCPUs (AMD EPYC)."]}